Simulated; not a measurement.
{"formula": "Sc5Mn", "space_group": "C2/m", "property": "orbital make-up of the electronic states", "method": {"name": "r²SCAN, with Löwdin's projections of the states", "program": "our DFT code", "known_error": "In our tests on 61 crystals, our DFT code and VASP agreed within 0.05 eV on a centre and 1 point on a share nine times in ten, but another choice of orbitals often changes a share by 10 to 60% of itself, and typically moves a centre by 0.1 eV, or by 0.3 for an early metal's d and 0.7 for a metal's p."}, "notes": ["Our DFT code projects the states on free atoms' orbitals, made orthogonal by Löwdin's method, and our own script averages over energy, so counts and shares are approximate.", "A shell's centre is the mean energy of the middle 80% of its filled states, over all its element's atoms, and its marks are the means around their 10% and 90% points. Its count includes its share of the bonds, so a formally empty shell has one too.", "Energies are from the Fermi level, and states are counted down to −12 eV, or −17 for Sc 3d. A shell may have gaps between its marks, so its centre is a mean and needn't be a level. Weight in a distant band can pull a mark far out, and the centre too.", "Densities of states are of both spins, and are converged to about 5%, except beside narrow peaks and in dips. Those at the Fermi level are averaged over about 0.1 eV, so beside a steep edge they take in its tail.", "The rest of the states lies in shells that aren't named, such as most elements' outer s, or in no orbital, as between the atoms. Most metals' empty p shells aren't projected on, so their neighbours' counts and shares take in part of that weight.", "The d shell of Sc is wide enough to take in part of the neighbours' states, so its weight in the filled states and at the Fermi level can be too high.", "The remaining notes are on the crystal's structure and ground state.", "r²SCAN can give a metal moments that are too large, or that the real one lacks, and can choose the wrong order."], "structure": {"cell": {"a": 11.254, "b": 3.49, "c": 7.518, "beta": 110.18}, "sites": [["Sc", "2a", 0, 0, 0], ["Sc", "4i", 0.3327, 0, 0.1905], ["Sc", "4i", 0.3543, 0, 0.6459], ["Mn", "2c", 0, 0, 0.5]], "relaxed_in": "r²SCAN", "starting_structure": "a calculated one from the Alexandria database"}, "values": {"filled_shells": {"Sc 3d": {"electrons_per_atom": 1.9, "centre_eV": -1.06, "lower_mark_eV": -2.6, "upper_mark_eV": -0.3}, "Mn 3d": {"electrons_per_atom": 5.5, "centre_eV": -3.42, "lower_mark_eV": -3.8, "upper_mark_eV": -1.5}}, "states_at_the_fermi_level_per_eV_per_atom": 0.82, "mean_states_per_eV_per_atom_in_ranges_from_the_fermi_level": {"−1.5 to 0 eV": 1.02, "−0.3 to 0 eV": 0.87, "0 to 0.3 eV": 1.08, "0 to 1.5 eV": 1.56}, "shares_at_the_fermi_level_percent": {"Sc 3d": 74, "Mn 3d": 9, "the rest": 17}, "states_at_the_fermi_level_per_eV_per_atom_of_its_element": {"Sc 3d": 0.73, "Mn 3d": 0.46}}, "ground_state": {"method": "r²SCAN", "program": "our DFT code", "energy_above_hull_meV_per_atom": 58, "magnetic_order": "antiferromagnetic"}, "notes_on_the_results": {"notes": ["Within 1.5 eV of the Fermi level the density of states, per eV and atom and averaged over about 0.1 eV, is highest (2.19) at +0.50 eV. It stays above half of that from +0.12 to +1.48 eV. Within 1.5 eV of the Fermi level it is lowest (0.80) at −0.05 eV."]}, "run_times": {"this_property": ["Our DFT code, r²SCAN single point with density of states (12 atoms, 11×11×11 k-mesh, 20×20×20 k-mesh for the density of states, spin-polarised): 10 min on 16 vCPUs (AMD EPYC)."]}}